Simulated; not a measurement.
{"formula": "BaSr5As4", "space_group": "C2/m", "property": "orbital make-up of the electronic states", "method": {"name": "r²SCAN+rVV10, with Löwdin's projections of the states", "program": "our DFT code", "known_error": "In our tests on 61 crystals, our DFT code and VASP agreed within 0.05 eV on a centre and 1 point on a share nine times in ten, but another choice of orbitals often changes a share by 10 to 60% of itself, and typically moves a centre by 0.1 eV, or by 0.3 for an early metal's d and 0.7 for a metal's p."}, "notes": ["Our DFT code projects the states on free atoms' orbitals, made orthogonal by Löwdin's method, and our own script averages over energy, so counts and shares are approximate.", "A shell's centre is the mean energy of the middle 80% of its filled states, over all its element's atoms, and its marks are the means around their 10% and 90% points. Its count includes its share of the bonds, so a formally empty shell has one too.", "Energies are from the valence-band top, and states are counted down to −17 eV. A shell may have gaps between its marks, so its centre is a mean and needn't be a level. Weight in a distant band can pull a mark far out, and the centre too.", "The shares of the highest filled and the lowest empty state are means over any states that are degenerate with them. Those within 0.3 eV can differ, since a flatter band nearby can outweigh that state.", "The rest of the states lies in shells that aren't named, such as most elements' outer s, or in no orbital, as between the atoms. Most metals' empty p shells aren't projected on, so their neighbours' counts and shares take in part of that weight.", "The empty d shells of Ba and Sr are projected on for the shares, and not for the counts.", "The d shells of Ba and Sr are wide enough to take in part of the neighbours' states, so their weight in the filled states can be too high.", "These states are calculated without spin–orbit coupling, which would split Ba 5p."], "caution": "The crystal's structure or ground state is in some doubt; see the notes after the results.", "structure": {"cell": {"a": 16.491, "b": 5.185, "c": 7.784, "beta": 90.04}, "sites": [["Ba", "2a", 0, 0, 0], ["Sr", "2c", 0, 0, 0.5], ["Sr", "4i", 0.3397, 0, -0.0129], ["Sr", "4i", 0.3404, 0, 0.5194], ["As", "4i", 0.1896, 0, 0.2497], ["As", "4i", 0.4771, 0, 0.256]], "relaxed_in": "r²SCAN+rVV10", "starting_structure": "a calculated one from the Alexandria database"}, "values": {"filled_shells": {"Ba 5p": {"electrons_per_atom": 6.0, "centre_eV": -14.01, "lower_mark_eV": -14.1, "upper_mark_eV": -13.5}, "As 4s": {"electrons_per_atom": 1.8, "centre_eV": -9.95, "lower_mark_eV": -10.3, "upper_mark_eV": -9.5}, "As 4p": {"electrons_per_atom": 4.9, "centre_eV": -1.94, "lower_mark_eV": -2.8, "upper_mark_eV": -1.0}}, "shares_within_0.3_eV_of_the_valence_band_top_percent": {"As 4p": 76, "Sr 4d": 16, "Ba 5d": 3, "As 4s": 1, "the rest": 5}, "shares_within_0.3_eV_of_the_conduction_band_bottom_percent": {"Sr 4d": 65, "Ba 5d": 18, "As 4p": 8, "As 4s": 1, "the rest": 8}, "shares_of_the_highest_filled_state_percent": {"As 4p": 82, "Sr 4d": 14, "the rest": 4}, "shares_of_the_lowest_empty_state_percent": {"Sr 4d": 68, "Ba 5d": 17, "As 4p": 5, "As 4s": 1, "the rest": 9}}, "ground_state": {"method": "r²SCAN+rVV10", "program": "our DFT code", "energy_above_hull_meV_per_atom": 74, "magnetic_order": "none"}, "notes_on_the_results": {"notes": ["The highest energy at which Ba 5p holds most of the states is −13.83 eV, and the next band begins 3.30 eV above that.", "The remaining notes are on the crystal's structure and ground state.", "In r²SCAN+rVV10, a gap as narrow as this crystal's is often half the real one, or less."]}, "run_times": {"this_property": ["Our DFT code, r²SCAN+rVV10 single point with density of states, 2 runs (10 atoms, 144 k-points, 847-point k-mesh for the density of states): 47 to 55 s each on 16 vCPUs (AMD EPYC).", "Of these, the runs added for the analysis of the shells (methods run: r²SCAN+rVV10) used 15 vCPU-minutes.", "Of these, the runs added for the analysis of the band edges (methods run: r²SCAN+rVV10) used 13 vCPU-minutes.", "A calculation may also rest on runs that weren't added for it."]}}